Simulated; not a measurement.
{"what": "The least recoil energy that knocks O off a surface, as in sputtering and in the ion step of plasma atomic layer etching", "surface": "bare TiN(100), then modified (added O: 8 in the cell, or 11.2 per nm²)", "kick": "It's given to the O atom, along the outward normal.", "series": "Other records change the material, its ending, the modifier, its coverage, the kicked atoms or the angle.", "method": "Born–Oppenheimer molecular dynamics in plane-wave PAW DFT, with r²SCAN in VASP, a cutoff of 400 eV and no dipole correction. It has a shifted 2×2 mesh, Gaussian smearing of 0.2 eV, whose free energy it follows, and the PAW files N, O and Ti_pv.", "search": "The kicked atoms are given one common velocity, and the rest start still, at 0 K. Velocity Verlet moves them on VASP's forces, with no thermostat and a time step that keeps each move under about 0.1 Å. As bonds stretch, the electrons are solved again from spin-polarised starts, and a lower state is taken. A trial near the threshold then goes back to about where that state became the lower. The energy that it still gains is added to the outward motion of the kicked atoms and their ligands. A trial ends once the leading atom has turned back, or has come clear, with whatever it carries, by 2.5 Å more than the covalent radii's sum and at least 4 Å, or by 0.8 Å less once it's over the whole slab and pulled by under 0.2 eV/Å. One that does neither in 1.6 ps or 700 steps, or that nears the slab's next image, counts as not leaving. One that is clear counts as leaving if it has energy to spare. That is its kinetic energy along the normal, less the binding that remains and the numerical drift of the total energy, of which a hot molecule, or one with atoms that weren't kicked, is charged only its rise's share. The binding comes from the slab and the fragment calculated apart, each neutral and as it stands. Kicks are tried until one that takes it off and one that doesn't lie within 6%. That assumes that a stronger kick never does less, which can fail where the atom runs into others or can take them with it. Where that seemed likely, a weaker kick was tried too.", "limits": "This is one site and one direction, and counts only the first flight. What leaves is taken to be neutral, and the electrons stay in their lowest state that was found. Their total spin is free to change, which a real flight may be too quick for, and would then cost more. There are no vibrations, which would spread the threshold, and no spin–orbit coupling, which would lower it for a heavy open-shell atom. It isn't the ion energy at which sputtering begins, since an ion passes on only part of its energy, and that has to be turned outwards.", "check_against_measurements": "Three thresholds in r²SCAN were checked against electron-beam damage. A threshold's largest part is the energy to free an atom, which was checked by 24 elements' cohesive energies, without zero-point or spin–orbit terms. In r²SCAN those are a mean of 0.36 eV (6%) off, and the differences between elements 0.51 eV (25%), of which 94% have the right sign. The three thresholds meet the marks that were set beforehand, and those differences miss theirs, of 20%. Neither check has a surface of this sort, so it's unchecked.", "slab": "Ti₃₂N₃₂O₈, over 71 Å². The slab was cut from the bulk crystal, with 4 atomic layers. The lowest 2 are held at the bulk's places. The modified layer is the lowest, in r²SCAN+rVV10 in our DFT code, of those that learned potentials proposed after 11,181 trial structures. A plasma leaves a layer that is less ordered, and often thicker. Its lattice is r²SCAN+rVV10's, from our DFT code. Its free atoms were relaxed in r²SCAN in VASP, to a largest force of 0.03 eV/Å.", "threshold_in_r²SCAN": {"eV": 9.78, "between_eV": [9.517, 10.04], "found": "as the middle of those two kicks, to within 2.7%", "the_O_leaves_just_above_it_as": "O", "ratio_to_the_frozen_removal_energy": 1.14}, "the_kicked_atoms": {"about": "In r²SCAN, before the kick. Bonds are judged by distance, up to 1.25 times the covalent radii's sum, but none is counted between a compound's cations, and only one for an H on a non-metal. Bader's charges scatter by about 0.1 e between like atoms.", "kicked_mass_Da": 16.0, "depth_of_the_O_under_the_highest_atom_Å": 0.0, "bonds_to_the_rest_Å": {"O–Ti": [1.8, 1.86]}, "Bader_charges_e": {"the_kicked_O": -1.09, "mean_of_the_atoms_that_hold_it": {"Ti": 2.1}}}, "frozen_removal_energy": {"about": "The energy to take the kicked atoms far away with every atom frozen, theirs and the slab's, as single points on the r²SCAN structure. The slab and the free atoms are each neutral, and each the lowest that a few starting spins led to. The other methods start from r²SCAN's electronic states, and only rVV10 has long-range dispersion. Nothing relaxes, so it's more than a desorption energy.", "eV": {"r²SCAN": 8.61, "r²SCAN+rVV10": 8.69, "PBEsol": 8.96, "RPBE": 8.03}, "the_methods": "agree that it costs energy", "spread_eV": 0.93, "spread_%_of_r²SCAN's": 10.8, "moments_in_r²SCAN_μB": {"free O": 2, "the slab that is left": 0.95}, "note": "The slab that is left has 0.9 μB in PBEsol and 0.9 μB in RPBE."}, "trials_in_r²SCAN": [{"kick_eV": 9.517, "outcome": "the O turned back", "after_fs": 146, "steps_calculated": 70, "highest_rise_Å": 3.37, "gained_by_changes_of_spin_state_eV": 0.02, "drift_of_the_total_energy_%_of_the_kick": -0.3}, {"kick_eV": 10.04, "outcome": "O leaves", "after_fs": 71, "steps_calculated": 45, "highest_rise_Å": 3.62, "kinetic_energy_along_the_normal_eV": 0.63, "binding_that_remains_eV": 0.37, "spare_eV": 0.25, "gained_by_changes_of_spin_state_eV": 0.02, "drift_of_the_total_energy_%_of_the_kick": 0.0}, {"kick_eV": 12.35, "outcome": "O leaves", "after_fs": 43, "steps_calculated": 40, "highest_rise_Å": 3.54, "kinetic_energy_along_the_normal_eV": 3.32, "binding_that_remains_eV": 0.35, "spare_eV": 2.95, "gained_by_changes_of_spin_state_eV": 0.18, "drift_of_the_total_energy_%_of_the_kick": 0.1}], "the_slowest_flight_that_left": {"about": "In r²SCAN, after the kick of 10.04 eV. The rise, the kinetic energy and the pull are along the normal, for the centre of mass of the kicked atoms with any ligands that hung on them, less any that have broken away. Their moment is that within the PAW spheres, which hold only part of it.", "columns": ["fs", "rise_Å", "kinetic_energy_eV", "the_cell's_potential_energy_eV", "pull_back_eV_per_Å", "moment_μB"], "rows": [[5.01, 0.54, 8.62, 1.41, 4.75, 0.0], [10.73, 1.07, 5.71, 4.13, 5.72, 0.0], [16.65, 1.5, 3.65, 5.91, 3.28, 0.83], [25.47, 2.02, 2.26, 7.12, 2.23, 1.03], [36.48, 2.53, 1.35, 8.06, 1.4, 1.21], [49.93, 3.01, 0.88, 8.41, 0.67, 1.27], [67.96, 3.55, 0.64, 8.43, 0.22, 1.31]], "hardest_pull_eV_per_Å": 5.74, "at_a_rise_of_Å": 0.89, "as_O_comes_clear": {"angle_from_the_normal_deg": 34, "kinetic_energy_of_its_sideways_motion_eV": 0.28, "kinetic_energy_of_the_slab_eV": 0.68, "largest_move_of_an_atom_of_the_slab_Å": 0.32}}, "least_energy_of_a_particle_that_could_give_the_kick": {"about": "By the kinematics of one elastic head-on collision, from the r²SCAN threshold. They hold only for one direct hit from behind the atom, as by an electron that has crossed a thin foil, and aren't thresholds for a plasma's ions.", "an_ion_eV": {"He": 15.3, "Ne": 9.91, "Ar": 12.0, "Kr": 18.2, "Xe": 25.2}, "an_electron_keV": 66.9}, "tests_of_the_method": {"The frozen removal energy in r²SCAN on a shifted 4×4 mesh": {"eV": 8.74, "difference_eV": 0.13, "difference_%": 1.6}}, "structure": {"about": "In Å, with atoms counted from 0.", "cell": [[8.449, 0.0, 0.0], [0.0, 8.449, 0.0], [0.0, 0.0, 22.6]], "symbols": ["Ti", "Ti", "Ti", "Ti", "Ti", "Ti", "Ti", "Ti", "N", "N", "N", "N", "N", "N", "N", "N", "Ti", "Ti", "Ti", "Ti", "Ti", "Ti", "Ti", "Ti", "N", "N", "N", "N", "N", "N", "N", "N", "Ti", "Ti", "Ti", "Ti", "N", "N", "N", "N", "Ti", "Ti", "Ti", "Ti", "N", "N", "N", "N", "Ti", "Ti", "Ti", "Ti", "N", "N", "N", "N", "Ti", "Ti", "Ti", "Ti", "N", "N", "N", "N", "O", "O", "O", "O", "O", "O", "O", "O"], "positions": [[2.112, 4.224, 2.0], [4.224, 6.336, 2.0], [2.112, 0.0, 2.0], [4.224, 2.112, 2.0], [6.336, 4.224, 2.0], [0.0, 6.336, 2.0], [6.336, 0.0, 2.0], [0.0, 2.112, 2.0], [4.224, 4.224, 2.0], [6.336, 6.336, 2.0], [4.224, 0.0, 2.0], [6.336, 2.112, 2.0], [0.0, 4.224, 2.0], [2.112, 6.336, 2.0], [0.0, 0.0, 2.0], [2.112, 2.112, 2.0], [4.224, 4.224, 4.112], [6.336, 6.336, 4.112], [4.224, 0.0, 4.112], [6.336, 2.112, 4.112], [0.0, 4.224, 4.112], [2.112, 6.336, 4.112], [0.0, 0.0, 4.112], [2.112, 2.112, 4.112], [6.336, 4.224, 4.112], [0.0, 6.336, 4.112], [6.336, 0.0, 4.112], [0.0, 2.112, 4.112], [2.112, 4.224, 4.112], [4.224, 6.336, 4.112], [2.112, 0.0, 4.112], [4.224, 2.112, 4.112], [6.327, 4.271, 6.443], [0.01, 6.289, 6.446], [6.283, -0.028, 6.356], [0.053, 2.139, 6.355], [0.026, 4.217, 6.168], [2.126, 6.32, 6.209], [0.012, -0.02, 6.261], [2.12, 2.117, 6.204], [1.058, 2.95, 9.504], [3.167, 5.282, 9.572], [-0.044, -0.109, 8.589], [2.179, -0.131, 10.208], [2.051, 4.18, 8.437], [4.287, 6.381, 8.437], [1.981, -0.054, 8.353], [4.355, 2.171, 8.351], [10.592, -0.029, 6.509], [4.193, 2.14, 6.508], [10.567, -4.213, 6.562], [4.218, -2.124, 6.563], [4.215, -0.006, 6.204], [6.324, 2.13, 6.261], [4.21, -4.208, 6.208], [6.312, -2.106, 6.168], [5.279, -0.837, 9.506], [6.38, 2.223, 8.587], [4.16, -6.198, 10.206], [7.393, -3.168, 9.5], [6.403, 0.115, 8.283], [8.382, 1.996, 8.281], [6.451, -4.271, 8.287], [8.338, -2.066, 8.29], [6.019, -6.295, 10.348], [6.294, -2.005, 10.436], [2.222, 1.894, 10.517], [4.119, -8.223, 10.517], [8.496, -4.326, 10.434], [3.966, 4.057, 10.622], [0.32, -0.026, 10.351], [2.376, -1.937, 10.624]], "held_atoms": [0, 1, 2, 3, 4, 5, 6, 7, 8, 9, 10, 11, 12, 13, 14, 15, 16, 17, 18, 19, 20, 21, 22, 23, 24, 25, 26, 27, 28, 29, 30, 31], "kicked_atoms": [69], "direction_of_the_kick": [0, 0, 1], "moves_of_over_0.2_Å_by_the_end_of_the_trial_at_10.04_eV": {"N 47": [-0.01, 0.1, 0.22], "Ti 58": [0.08, -0.13, 0.22], "O 64": [0.02, 0.27, 0.17], "O 69": [-0.28, -0.87, 3.62]}}, "run_times": ["r²SCAN relaxation in VASP (72 atoms): 994 s on 32 vCPUs (AMD EPYC).", "single point in VASP (r²SCAN), 6 runs (71 to 72 atoms): 175 to 2,026 s each on 32 vCPUs (AMD EPYC).", "single points of a free atom or molecule in VASP, in several spin states (r²SCAN) (1 atoms): 37 s on 16 vCPUs (AMD EPYC).", "a leg of a r²SCAN trajectory in VASP, 9 runs (72 atoms): 2,271 to 10,521 s each on 32 vCPUs (AMD EPYC, Intel Xeon).", "single points in VASP (r²SCAN, r²SCAN+rVV10, PBEsol, RPBE), 2 runs (71 to 72 atoms): 370 to 508 s each on 32 vCPUs (AMD EPYC, Intel Xeon).", "single points of a free atom or molecule in VASP, in several spin states (r²SCAN, r²SCAN+rVV10, PBEsol, RPBE) (1 atoms): 45 s on 16 vCPUs (AMD EPYC).", "r²SCAN single point in VASP, with Bader's charges by critic2 (72 atoms): 374 s on 32 vCPUs (Intel Xeon)."]}